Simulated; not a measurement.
{"formula": "AgIrS2", "space_group": "P2/c", "property": "electric field gradients and quadrupole couplings", "method": {"name": "r²SCAN", "program": "dft", "known_error": "These runs use's own PAW data, which differ from the ground state's."}, "notes": ["The gradients are for atoms at rest. Vzz is the tensor's principal value of largest size. A coupling is the size of eQVzz/h, for the isotope's tabulated quadrupole moment Q (Stone, IAEA, INDC(NDS)-0833, 2021).", "Spin–orbit coupling is left out, which can move the gradients at and beside Ir. In our tests it moved some heavy elements' by next to nothing, and Bi's in Bi₂Se₃ by over half.", "The remaining notes are on the crystal's structure and ground state.", "r²SCAN puts Cu's and Ag's filled d levels too high, so such a compound's gap is typically 0.6 to 1.1 eV too narrow, and can close."], "caution": "The crystal's structure or ground state is in some doubt; see the notes after the results.", "values": {"sites": {"Ag": {"Vzz_1e21_V_per_m2": -18.6, "asymmetry": 0.13}, "Ir": {"Vzz_1e21_V_per_m2": 13.4, "asymmetry": 0.16, "Vzz_axis": "at 58° to its shortest bond (to S)", "isotope": "191Ir", "quadrupole_coupling_size_MHz": 264, "highest_NQR_line_MHz": 132}, "S": {"Vzz_1e21_V_per_m2": 1.08, "asymmetry": 0.76, "isotope": "33S", "quadrupole_coupling_size_MHz": 1.81, "highest_NQR_line_MHz": 0.988}}}, "structure": {"cell": {"a": 6.953, "b": 3.572, "c": 6.21, "beta": 99.47}, "sites": [["Ag", "2a", 0, 0, 0], ["Ir", "2f", 0.5, 0.2482, 0.25], ["S", "4g", 0.3282, 0.2426, 0.5504]], "relaxed_in": "r²SCAN", "starting_structure": "a calculated one from the Alexandria database"}, "ground_state": {"method": "r²SCAN", "program": "dft", "energy_above_hull_meV_per_atom": 32, "magnetic_order": "none"}, "notes_on_the_results": {"notes": ["By Löwdin's projections in the DFT code, Ir's d orbitals hold 7.85 electrons, and dxy + dx²−y² − (dxz + dyz)/2 − dz² is −0.03, with z along the axis of Vzz. These counts move charge from anions to cations, so they compare only between sites with like neighbours, and to about 0.03 electron. A positive imbalance makes Vzz more positive, but uneven p orbitals, which aren't counted, often outweigh it.", "The gradient at Ir is less sure than the known error says.", "The remaining notes are on the crystal's structure and ground state.", "The crystal lies 32 meV per atom above another structure of this formula, one from Alexandria in space group P2_1/m."]}, "run_times": {"this_property": ["r²SCAN single point with electric field gradients (8 atoms, 252 k-points): 29 s on 4 vCPUs (Intel Xeon).", "r²SCAN single point (8 atoms, 252 k-points): 31 s on 4 vCPUs (Intel Xeon).", "Together these used 4.0 vCPU-minutes."]}}